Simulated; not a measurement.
{"formula": "CsTl3Br4", "space_group": "Cmmm", "property": "Bader charges", "method": {"name": "r²SCAN+rVV10, with Bader's analysis of the density", "program": "our DFT code", "known_error": "In our tests on over 100 crystals, our DFT code's and VASP's mean charges of an element differed by 0.01 e in the median, and by about 0.3 e at most, in perchlorates, where our DFT code's match a calculation with all the electrons."}, "notes": ["A Bader charge is not an oxidation state: in a salt it's usually smaller, and in an alloy it also counts how the atoms share the space.", "Our own script averages the atoms' charges, and gives any maximum of the density on a bond between two like atoms of a non-metal or metalloid to those atoms.", "The values leave out spin–orbit coupling.", "The remaining notes are on the crystal's structure and ground state.", "Without spin–orbit coupling, the gap in r²SCAN+rVV10 of a halide of Tl or Pb is typically about 10% too narrow.", "With spin–orbit coupling a gap in r²SCAN+rVV10 is usually too narrow, so it needn't be nearer the real one than the gap without."], "values": {"mean_charges_e": {"Cs": 0.82, "Tl": 0.68, "Br": -0.71}, "mean_basin_volumes_Å3": {"Cs": 38.2, "Tl": 34.2, "Br": 41.5}}, "structure": {"cell": {"a": 9.566, "b": 13.51, "c": 4.775}, "sites": [["Cs", "2a", 0, 0, 0], ["Tl", "2b", 0.5, 0, 0], ["Tl", "4f", 0.25, 0.25, 0.5], ["Br", "4h", 0.2655, 0, 0.5], ["Br", "4i", 0, 0.2572, 0]], "relaxed_in": "r²SCAN+rVV10", "starting_structure": "a calculated one from the Alexandria database"}, "ground_state": {"method": "r²SCAN+rVV10", "program": "our DFT code", "energy_above_hull_meV_per_atom": 49, "magnetic_order": "none"}, "run_times": {"this_property": ["Our DFT code, r²SCAN+rVV10 single point with Bader charges (8 atoms, 120 k-points): 23 s on 4 vCPUs (Intel Xeon)."]}}